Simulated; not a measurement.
{"formula": "ZnMnF5", "space_group": "P2_1/c", "property": "refractive index and optical absorption", "method": {"name": "r²SCAN+U by independent particles, moved to HSE06's gap, without excitons, local fields, phonons or spin–orbit coupling", "program": "dft", "known_error": "We have no test on magnets, and in our tests on 54 other crystals with direct gaps over 1.2 eV, it missed the refractive index measured below the gap by 3% on average."}, "notes": ["In a magnet one shift for all transitions is crude, and those within an ion's own shell, which colour many such crystals, are missing.", "The onsets share the error of HSE06's gap. In our tests on 44 magnetic insulators of 3d metals, HSE06 missed the measured gap, mostly an edge of absorption, by 0.7 eV on average, and was usually too wide.", "The remaining notes are on the crystal's structure and ground state.", "In our tests on five chlorides and bromides, the gap in r²SCAN with a U was up to 1.5 eV too narrow. We have tested no fluoride, whose gap may be several eV too narrow.", "r²SCAN+U can choose the wrong magnetic order, or give one to a crystal that really has none."], "caution": "Some of these results are doubtful; see the notes after them.", "values": {"refractive_index_at_long_wavelengths": 1.56, "electronic_permittivity": 2.44, "refractive_index_at_589_nm": 1.58, "refractive_index_at_589_nm_by_polarisation": {"along c": 1.5, "along b": 1.62, "perpendicular to the bc plane": 1.62}, "birefringence_at_long_wavelengths": 0.113, "birefringence_at_589_nm": 0.126, "abbe_number": 38, "onset_of_direct_absorption_at_1_per_μm_eV": 3.95, "onset_above_band_gap_eV": 0.06, "onset_of_direct_absorption_at_10_per_μm_eV": 5.42, "direct_absorption_at_589_nm_per_μm": 0, "efficiency_of_an_ideal_solar_cell_0.5_μm_thick_by_direct_absorption_percent": 0.0}, "structure": {"cell": {"a": 5.005, "b": 9.478, "c": 7.756, "beta": 110.43}, "sites": [["Zn", "4e", 0.0264, 0.0124, 0.2268], ["Mn", "4e", 0.3873, 0.2409, 0.6272], ["F", "4e", 0.0781, 0.1215, 0.6136], ["F", "4e", 0.1412, 0.112, 1.0081], ["F", "4e", 0.3038, 0.6411, 0.3455], ["F", "4e", 0.3131, 0.161, 0.3589], ["F", "4e", 0.3752, 0.6019, 0.7487]], "relaxed_in": "r²SCAN+U (U = 1.7 eV on Mn)", "starting_structure": "a calculated one from the Materials Project"}, "ground_state": {"method": "r²SCAN+U", "program": "dft", "energy_above_hull_meV_per_atom": 34, "magnetic_order": "antiferromagnetic"}, "notes_on_the_results": {"notes": ["Every transition is moved up by 1.82 eV, which makes the least direct gap 3.92 eV, as in HSE06. The band gap in HSE06 is 3.90 eV, and without phonons nothing is absorbed between the two.", "The transition across r²SCAN+U's least direct gap is weak: its Kane energy 2|p|²/m is 0.02 eV, as a mean over polarisations. No transition at that point up to 3.0 eV higher has a mean Kane energy of 1 eV.", "Some polarisation reaches 1 per μm at 3.92 eV, but from 4.48 to 5.04 eV none does, and only at 5.42 eV do they all. The first polarisation lies at 43° from a and the last at 8° from c, 75° apart. In between, the strongest absorption falls back to 0.00 per μm, at 4.62 eV.", "Up to 11 eV, the mean ε₂, smoothed by 0.1 eV, has peaks of 0.19 at 4.3 eV, 1.4 at 5.9 eV, 0.82 at 7.3 eV and 2.3 at 8.9 eV.", "A weaker band lies below the main absorption, and the onset at 1 per μm may be either's."]}, "run_times": {"this_property": ["HSE06 single point with band energies (56 atoms, 12 k-points, bands at 6 k-points, spin-polarised): 2.0 min on 32 vCPUs (Intel Xeon).", "r²SCAN+U single point with independent-particle optics (56 atoms, 60 k-points, 442 bands, k·p interpolation between the k-points, spin-polarised): 6.5 min on 16 vCPUs (Intel Xeon).", "r²SCAN+U single point with independent-particle optics (56 atoms, 60 k-points, 1 k-point for the optics, 116 empty bands, spin-polarised): 2.7 min on 16 vCPUs (Intel Xeon).", "Together these used 3.5 vCPU-hours."]}}